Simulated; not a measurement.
{"formula": "KPtS2O9", "space_group": "P-1", "property": "band gap", "method": {"name": "HSE06, without phonons or spin–orbit coupling", "program": "dft", "known_error": "In our tests HSE06 left no gap in two magnets that are measured to have one of about 1 eV or more."}, "notes": ["The calculation keeps the crystal's symmetry, so it could miss a gap that needs orbitals or charges to order, or atoms to pair.", "The remaining notes are on the crystal's structure and ground state.", "r²SCAN can give a metal moments that are too large, or that the real one lacks, and can choose the wrong order."], "caution": "Some of these results are doubtful; see the notes after them.", "structure": {"cell": {"a": 7.61, "b": 7.598, "c": 7.705, "alpha": 77.86, "beta": 63.66, "gamma": 61.48}, "sites": [["K", "2i", 0.2502, 0.4917, 0.0025], ["Pt", "2i", 0.346, 0.9922, 0.4855], ["S", "2i", 0.2672, 0.4167, 0.5366], ["S", "2i", 0.3092, 0.9615, 0.9022], ["O", "2i", 0.0949, 0.9634, 0.4373], ["O", "2i", 0.1153, 0.5757, 0.6766], ["O", "2i", 0.1573, 0.2787, 0.57], ["O", "2i", 0.1745, 0.1693, 0.9563], ["O", "2i", 0.2456, 0.9079, 0.7625], ["O", "2i", 0.306, 0.8146, 0.054], ["O", "2i", 0.3435, 0.4688, 0.3351], ["O", "2i", 0.449, 0.0764, 0.2085], ["O", "2i", 0.4636, 0.2943, 0.5959]], "relaxed_in": "r²SCAN", "starting_structure": "a calculated one from the Alexandria database"}, "values": {"band_gap_eV": 0.0, "sizes_of_the_largest_moments_within_atomic_spheres_μB": {"O": 0.51}}, "ground_state": {"method": "r²SCAN", "program": "dft", "energy_above_hull_meV_per_atom": 20, "band_gap_eV": 0.0, "band_gap_with_spin_orbit_eV": 0.0, "magnetic_order": "ferromagnetic", "kind_of_order_is_decided_in_this_method": false}, "notes_on_the_results": {"notes": ["It isn't counted as a half-metal in HSE06: the majority spin has a gap of 2.08 eV, but the Fermi level lies at or beyond its lower edge.", "HSE06's run for the gap ends with other moments than the ground state's: the net moment per formula unit goes from 0.38 to 0.75 μB.", "The remaining notes are on the crystal's structure and ground state.", "The magnetic order is undecided, since the lowest states are too close to rank with confidence.", "The ground state's Fermi level lies about 0.9 eV below a gap of about 0.5 eV, with 1 hole between them for every 26 atoms. The crystal's O₂ or O₃ groups have unpaired electrons, which r²SCAN spreads into a band. The superoxides of K, Rb and Cs are really insulators (Kováčik et al., 2012, arXiv:1206.1423), and this crystal may well be one too."]}, "run_times": {"this_property": ["HSE06 single point with band energies (26 atoms, 4×4×4 k-mesh, bands at 2 k-points, spin-polarised): 2.8 min on 32 vCPUs (Intel Xeon).", "PBEsol+U single point (26 atoms, 8 k-points, spin-polarised): 32 s on 4 vCPUs (Intel Xeon).", "HSE06 single point (26 atoms, 4×4×4 k-mesh, spin-polarised): 2.9 min on 32 vCPUs (Intel Xeon).", "Together these used 3.1 vCPU-hours."]}}